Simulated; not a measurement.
{"formula": "Sr2PdO3", "space_group": "Immm", "property": "point defect", "of": {"defect": "Sr vacancy"}, "method": {"name": "r²SCAN supercell at one k-point, searched from several starting structures in PBEsol, corrected for its size, and set against HSE06's band edges", "program": "VASP 6.6.1, with our DFT code for the band edges and the permittivity, and pydefect 0.10.1 for the correction", "known_error": "This sort of defect wasn't checked systematically, but donors' levels deeper than 0.1 eV were 0.4 eV from measured ones on average, and anion vacancies' 0.6 eV; formation energies were 0.5 eV off for Schottky and Frenkel pairs, nearly all in halides, and a like calculation of neutral oxygen vacancies was 0.8 eV off."}, "notes": ["At a charge of 0 or above, the vacancy's holes can bond the anions around it in many ways. So further starting structures brought those anions together, or moved one towards the empty site. The most promising new structures, if any, were also relaxed in r²SCAN, and count where it finds them clearly lower. A still lower one isn't ruled out."], "caution": "Some of these results are doubtful; see the notes after them.", "values": {"stable_charges": null, "transition_levels": null, "formation_energy_with_fermi_level_at_valence_band_top_eV": null, "formation_energy_with_fermi_level_in_mid_gap_eV": null}, "structure": {"cell": {"a": 3.533, "b": 4, "c": 12.797}, "sites": [["Sr", "4i", 0, 0, 0.353], ["Pd", "2a", 0, 0, 0], ["O", "2d", 0.5, 0, 0.5], ["O", "4i", 0, 0, 0.1602]], "relaxed_in": "r²SCAN", "starting_structure": "a measured one from the Crystallography Open Database"}, "ground_state": {"method": "r²SCAN", "program": "our DFT code", "energy_above_hull_meV_per_atom": 0, "magnetic_order": "none"}, "notes_on_the_results": {"notes": ["By its imaginary polar vibration the perfect crystal would distort at 0 K, and these numbers are for the undistorted form.", "Charges from +2 to −2 were calculated, in a supercell of 54 atoms whose images lie 10.2 Å apart. There, at one mean-value k-point, away from Γ, VASP relaxed 24 defect structures with PBEsol, and then, with r²SCAN, the best at each charge that the defect held. A relaxation stops, often at its first step in the second functional, once it is predicted to gain under 4 meV more in the first or 8 meV in the second, and that gain is counted. One that runs out of steps may have up to 50 meV left. The size correction (after Kumagai and Oba) uses a static permittivity taken as 12.8 to 16.7 by axis. In our DFT code's perturbation theory with r²SCAN a polar vibration is imaginary, at 89i cm⁻¹, so the crystal has no static permittivity of its own, and that vibration is taken as real and very soft.", "The band edges are HSE06's, by our DFT code, 2.0 eV apart. Aligned by the mean electrostatic potential, HSE06's valence-band top lies 0.96 eV below r²SCAN's, and its conduction-band bottom 0.54 eV above r²SCAN's, whose gap is 0.54 eV with the supercell's settings. Unless it is said below, a deep level stays put while those edges move, so its depth changes by that edge's shift.", "The defect's levels aren't settled, since the perfect crystal itself gains by the distortion that the defect sets off.", "What follows is what came out all the same, and none of it is settled. Started from the distortion around one of the defect's states, the perfect supercell falls by 0.17 eV in PBEsol, and each state's energy may hold a gain of that kind. As the Fermi level rises through the gap, the defect's charge goes from 0 to −1, then −2. (0/−1) isn't settled: at a charge of 0, a further hole may well be held like the one before it, but this method can't show by how much. (−1/−2) isn't settled: at a charge of −1, the search for a trapped hole found only one that has at most a quarter of its orbital on any one atom, and whose depth this method can't give. Such a carrier can still be a small polaron that one atom shares with its neighbours. By r²SCAN or r²SCAN+rVV10, with the self-interaction taken out, most that we examined had over two thirds of their orbital on seven atoms. It isn't known whether the defect can turn positive.", "At a charge of −2, its 7 nearest O (at first 2.47 to 2.67 Å away) move about 0.2 Å outwards.", "Formation energy, not settled: 2.08 eV with the Fermi level in mid-gap (3.77 eV or less at the valence-band top and 0.04 eV at the conduction-band bottom), under the conditions of growth that favour the defect most, with a chemical potential, counted from the element at 0 K, of −5.02 eV for Sr, in equilibrium with O₂ gas at 1000 K and 1 bar and solid SrPd₃O₄ from the Materials Project. Under the conditions that favour it least, it costs 0.86 eV more.", "These further numbers aren't settled. A state at a charge of −1 isn't counted, since some of the charge is in a band. If it is counted, then by r²SCAN's own states, at +2, 0, −1 and −2, (0/−1) lies 1.10 eV inside the valence band, and (−1/−2) lies 0.23 eV above the valence-band top. A carrier in a wide orbital is counted from its band edge there, and moves with it from r²SCAN to HSE06. The energy of a hole in a wide orbital depends on the cell. At its one k-point, the perfect crystal's highest filled level lies 0.05 eV below the valence-band top. At a charge of −1 the search for a trapped hole found one that is bound by 0.81 eV, but only 24% of it lies on its leading atom. The distortion that traps the hole costs 0.34 eV, so that its light would peak at 0.89 eV.", "The remaining notes are on the crystal's structure and ground state.", "In our tests on compounds of Rh, Ir, Pd, Pt or Au with oxygen or a halogen, so narrow a gap in r²SCAN was typically 45 to 65% narrower than HSE06's, which may itself be too wide."]}, "run_times": {"this_property": ["Our DFT code, r²SCAN single point (6 atoms, 144 k-points): 7 s on 4 vCPUs (AMD EPYC).", "Our DFT code, HSE06 single point with band energies (6 atoms, 243 k-points, bands at 3 k-points): 54 s on 16 vCPUs (AMD EPYC).", "Our DFT code, r²SCAN single point with band energies (6 atoms, 243 k-points, bands at 4 k-points): 7 s on 4 vCPUs (AMD EPYC).", "Our DFT code, r²SCAN DFPT Γ-point phonons, permittivity and Born charges with their ground state (6 atoms, 243 k-points, further k-points of its own for the field's response): 24 s on 16 vCPUs (AMD EPYC).", "pydefect, finite-size charge corrections, 28 runs: 2 to 4 s each on 4 vCPUs, summing to 68 s.", "Its runs, timed or not, include those on the perfect crystal, and any on an element, but not those behind its hull of competing phases."]}}